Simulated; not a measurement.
{"formula": "Ag2GeTe2S", "space_group": "Cmc2_1", "property": "surface energy and band edges", "of": {"face": "(0 0 1)", "terminations": ["half a plane of S, with Ag2Ge at 2.41 Å beneath it as cut", "half a plane of S, with 2 Te at 0.32 Å beneath it as cut"]}, "method": {"name": "r²SCAN+rVV10 on a slab", "program": "dft"}, "notes": ["The cut leaves half of one plane on each side, and a face that ends in a whole plane can have very different values.", "The slab's two sides differ, so its energy and stress are their means, and any pair of numbers is in the order of the terminations.", "The slab is bare and stoichiometric. A learned potential (PET-OMat) chose its cut and starting positions, from which r²SCAN+rVV10 relaxed it, with its middle held.", "The values leave out spin–orbit coupling.", "The remaining notes are on the crystal's structure and ground state.", "r²SCAN+rVV10 puts Cu's and Ag's filled d levels too high, so such a compound's gap is typically 0.6 to 1.1 eV too narrow, and can close."], "caution": "Some of these results are doubtful; see the notes after them.", "structure": {"cell": {"a": 13.102, "b": 7.352, "c": 6.824}, "sites": [["Ag", "8b", 0.1386, 0.1679, 0], ["Ge", "4a", 0, 0.355, 0.4977], ["Te", "8b", 0.1633, 0.1932, 0.3988], ["S", "4a", 0, 0.3616, 0.8517]], "relaxed_in": "r²SCAN+rVV10", "starting_structure": "a calculated one from the Alexandria database", "slab": {"atoms": 72, "thickness_A": 20.5, "surface_cell": {"a": 7.51, "b": 12.83, "gamma": 88.6}}}, "values": {"mean_surface_energy_J_per_m2": null, "ionisation_energy_eV": null, "electron_affinity_eV": null}, "ground_state": {"method": "r²SCAN+rVV10", "program": "dft", "energy_above_hull_meV_per_atom": 59, "magnetic_order": "none"}, "notes_on_the_results": {"notes": ["More than 3.5 Å below the face, neighbouring atoms move 0.5 Å against each other as the slab relaxes, so it may no longer be a piece of this crystal. So its figures are unreliable, and none is given as a value.", "The cut breaks 4.2 Ag–Te (2.75 Å), 2.1 Ag–S (2.52 Å) and 2.1 Ge–S (2.31 to 2.42 Å) bonds per nm², for the two new faces together."], "on_the_method": {"known_error": "None applies, since it gives no value."}}, "run_times": {"this_property": ["The learned potential PET-OMat, first guess at the structure, which DFT may not use (12 atoms): 10 s on 4 vCPUs (AMD EPYC).", "The learned potential PET-OMat, screening and relaxations of candidate slabs, 3 runs (at most 128 atoms): from 57 s (1 face) to 6.0 min (12 faces) on 16 vCPUs (AMD EPYC), summing to 8.5 min.", "r²SCAN+rVV10 relaxation in a fixed cell, 2 runs (12 k-points, cell with vacuum): 59 s (24 atoms, 7 steps) and 2.1 min (36 atoms, 5 steps) on 4 vCPUs.", "r²SCAN+rVV10 relaxation in a fixed cell, 5 runs (cell with vacuum): from 36 s (24 atoms, 12 k-points, 7 steps) to 6.0 min (72 atoms, 15 k-points, 8 steps) on 16 vCPUs, summing to 12 min.", "r²SCAN+rVV10 single point, 8 runs: from 21 s (12 atoms, 120 k-points) to 62 s (12 atoms, 640 k-points) on 4 vCPUs, summing to 4.9 min.", "r²SCAN+rVV10 single point, 10 runs: from 21 s (24 atoms, 60 k-points) to 5.1 min (72 atoms, 40 k-points, cell with vacuum) on 16 vCPUs, summing to 19 min.", "r²SCAN+rVV10 single point with band energies, 2 runs (36 atoms, 20 k-points, bands at 16 k-points, cell with vacuum): 61 to 73 s each on 16 vCPUs (AMD EPYC).", "r²SCAN+rVV10 single point with band energies, 2 runs (12 atoms, bands at 1 k-point): 17 s (48 k-points) and 21 s (64 k-points) on 4 vCPUs.", "HSE06 single point with band energies (12 atoms, 48 k-points, bands at 5 k-points): 43 s on 16 vCPUs (AMD EPYC).", "HSE06 single point (12 atoms, 48 k-points): 75 s on 16 vCPUs (AMD EPYC).", "HSE06 single point with band energies (12 atoms, 48 k-points, bands at 4 k-points): 47 s on 16 vCPUs (AMD EPYC).", "HSE06 single point, 2 runs (24 atoms, 9 k-points, cell with vacuum): 67 to 73 s each on 16 vCPUs (AMD EPYC).", "Together these used 13 vCPU-hours.", "These runs were for 4 cuts of its faces together."]}}